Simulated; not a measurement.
{"formula": "Co2NiAl3", "space_group": "P4/mmm", "property": "magnetocrystalline anisotropy and orbital moments", "method": {"name": "r²SCAN with spin–orbit coupling, in the projected form, by second variation, summed by tetrahedra", "program": "dft", "known_error": "On 20 ferromagnetic metals in our tests, given their measured structures and orders, it had the measured easy direction for 16 and the anisotropy constant within a factor of two for 10, but another order can reverse its sign. r²SCAN has no unique form for spins that can tilt. On 60 random magnets with small cells, in the DFT code but with smearing, older PAW data and coarser k-meshes, the spin–orbit part in its multicollinear form, which we trust less, differed from the projected form's by a median of 21%, and had the other sign for 6. In the projected form, second variation came within 10% of self-consistent runs for 56 of the 58 of those that had both."}, "notes": ["The anisotropy is for 0 K, and includes the dipolar energy. We haven't tested the orbital moments against measurements.", "The remaining notes are on the crystal's structure and ground state.", "r²SCAN puts the magnetic metals Cr, Fe and Co too low in energy beside many of their compounds, so one that has been made can seem unstable, most of all where that element is among its competing phases.", "r²SCAN can give a metal moments that are too large, or that the real one lacks, and can choose the wrong order."], "caution": "The crystal's structure or ground state is in some doubt; see the notes after the results.", "structure": {"cell": {"a": 2.853, "c": 8.516}, "sites": [["Co", "2g", 0, 0, 0.3322], ["Ni", "1a", 0, 0, 0], ["Al", "1d", 0.5, 0.5, 0.5], ["Al", "2h", 0.5, 0.5, 0.1695]], "relaxed_in": "r²SCAN", "starting_structure": "a calculated one from the Alexandria database"}, "values": {"anisotropy_constant_MJ_per_m3": 0.042, "anisotropy_energy_meV_per_magnetic_atom": 0.0091, "easy_axis": "a", "hard_axis": "b", "direction_is_clear_of_the_k_point_error": true, "orbital_moments_μB": {"spins along a": {"Co": 0.027, "Ni": 0.008}, "spins along c": {"Co": 0.027, "Ni": 0.001}}}, "ground_state": {"method": "r²SCAN", "program": "dft", "energy_above_hull_meV_per_atom": 5, "magnetic_order": "antiferromagnetic"}, "notes_on_the_results": {"notes": ["In the calculated order, spins are opposed in 2/5 of the Co–Co pairs at 2.85 Å and in 3/4 at 4.04 Å. The real crystal's pattern can be another.", "Spin–orbit coupling is added to the collinear state by second variation. In r²SCAN the spin moments within atomic spheres are Co ±0.78, Ni ±0.12 μB.", "The easiest direction is a. Spins along c cost 0.0091 meV per magnetic atom more, and along b, the hardest, 0.0183. The barrier between the first two is K = 0.042 MJ/m³, to within about 0.008 from the k-points and how they are summed. The order has less symmetry than the crystal, and this is for the domain whose spins are reversed by the shortest step along b and kept by that along a.", "In meV per magnetic atom, the energy along c less that along a is made of +0.0077 from spin–orbit coupling in second variation with smearing, +0.0008 from removing the smearing and +0.0006 from the dipolar fields between the atoms (without a sample's shape). Half the change in each element's spin–orbit energy is Co +0.0093, Ni −0.0016, Al +0.0000. That splits what two elements cause together equally between them, and would add up to the first part if second order were exact.", "Orbital moments are means over a site's atoms, projected on orthogonalised (Löwdin) atomic orbitals, in second variation, and positive where parallel to the atom's spin.", "The dipolar part is summed over the spin density of the run without spin–orbit coupling. It leaves out each atom's field on itself, taking an atom to be all the points that lie nearest to it. With touching spheres as the atoms, it would be +0.0005 meV per magnetic atom, in place of +0.0006.", "In its projected form, r²SCAN sees the spin density only along the direction that is being tested, so a tilt of the spins away from that direction has no exchange field.", "The finest k-mesh has 3,024 points. The directions' energies are summed on it by tetrahedra, which have no smearing but converge more slowly with the k-mesh. The density, the spin and orbital moments and the elements' shares have a Gaussian smearing of 0.1 eV. The PAW data and the cutoff, of 561 eV, are the defaults of the DFT code.", "The remaining notes are on the crystal's structure and ground state.", "In its magnetic order, a distortion strains the crystal by up to 1.3%, which is averaged out in the structure that is given."]}, "run_times": {"this_property": ["r²SCAN single point (12 atoms, 378 k-points, spin-polarised): 12 s on 4 vCPUs (AMD EPYC).", "NumPy and SciPy, dipolar sum over the spin density: 2 s on 4 vCPUs (AMD EPYC).", "r²SCAN single point with force-theorem magnetic anisotropy, continued from the converged state (12 atoms, 378 k-points, 3,024-point k-mesh for the non-self-consistent bands, spin-polarised): 3.4 min on 4 vCPUs (AMD EPYC).", "Together these used 15 vCPU-minutes."]}}